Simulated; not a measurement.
{"formula": "LaNi2Al3", "space_group": "Cmcm", "property": "dilute substitutional solute", "of": {"solute": "Sn"}, "method": {"name": "r²SCAN supercell, relaxed in a fixed cell and corrected for its strain", "program": "dft", "known_error": "In pure non-magnetic metals, plain r²SCAN missed 22 measured heats of solution by 0.13 eV on average and up to 0.5, 32 changes of volume by 0.6 Å³ and up to 3.8, with transition metals' the worst, and 18 bindings with a vacancy by 0.07 eV and up to 0.2, and all three heats at saturation were 0.3 to 0.7 eV too high; no compound was checked."}, "notes": ["One atom of Sn took the place of one of Al or Ni or La in a supercell of 48 atoms that repeats every 9.3 Å, and the atoms were relaxed in the fixed cell. Each of four unlike sites was calculated.", "An element's sites are numbered in the order in which the structure lists them."], "caution": "Some of these results are doubtful; see the notes after them.", "structure": {"cell": {"a": 10.213, "b": 7.765, "c": 5.098}, "sites": [["La", "4c", 0, 0.1499, 0.25], ["Ni", "8e", 0.3014, 0, 0], ["Al", "4c", 0, 0.5623, 0.25], ["Al", "8g", 0.1993, 0.7772, 0.25]], "relaxed_in": "r²SCAN", "starting_structure": "a measured one from the Crystallography Open Database"}, "values": {"replaces": "Al", "site": ["Al", "8g", 0.1993, 0.7772, 0.25], "heat_of_solution_from_its_element_eV": -0.54, "chemical_potential_of_the_replaced_atom_for_that_heat_from_its_element_eV": -0.96, "heat_of_solution_at_saturation_eV": 1.16, "change_of_volume_Å3_per_solute_atom": 7.3}, "ground_state": {"method": "r²SCAN", "program": "dft", "energy_above_hull_meV_per_atom": 0, "magnetic_order": "none"}, "notes_on_the_results": {"notes": ["Its heat of solution on Al2 is −0.54 eV, counted from grey Sn (space group Fd-3m), so dissolving it gives off heat. That is for the growth of the host that favours the solute most, with a chemical potential, counted from the element at 0 K, of −0.96 eV for Al, in equilibrium with solid LaNi₂Al from Alexandria. The heat would be −0.07 eV on Al1, 1.19 eV on Ni and 1.70 eV on La, in the growth that favours each. So those differences needn't be site preferences. The Sn prefers the site of Al2 to that of Ni by 2.19 eV where the host is grown poorest in Al, the site of Al2 to that of Ni by 1.34 eV where it is poorest in Ni, and the site of Al2 to that of Ni by 1.43 eV where it is poorest in La. At saturation the heat on Al2 is 1.16 eV, with chemical potentials, counted from the elements at 0 K, of −1.32 eV for Sn and −0.58 eV for Al, in equilibrium with solid NiAl from the Materials Project, solid La₄Sn₃ (structure by analogy) and solid LaNi₂Al₅ from the Materials Project. That heat depends on how stable solid La₄Sn₃ really is, for which only a predicted structure was used. The higher the heat at saturation, the less dissolves. r²SCAN puts grey tin about 0.1 eV too low beside the metal, which raises a heat that is counted from it.", "With the Sn on Al2, relaxing moves the nearest atoms: 4 Ni by 0.07 Å outwards on average; 3 Al by 0.06 Å outwards on average. The Sn ends 0.15 Å off the site, and as nearest neighbours has 4 Ni at 2.49 to 2.61 Å and 3 Al at 2.70 to 2.89 Å. By the cell's stress and the host's bulk modulus, each atom of Sn would swell the crystal by 7.3 Å³, or 43% of a mean atom's volume. For the fixed cell's strain, 0.02 eV has been taken off its energy there. This state has no moments, and no run started with one on the solute.", "On Al1 the Sn would change the volume by +7.7 Å³, and has 4 Ni at 2.54 Å and 4 Al at 2.68 to 2.81 Å. On Ni it would change the volume by +18.7 Å³, and has 2 Ni at 2.54 Å and 6 Al at 2.57 to 2.74 Å. On La it would change the volume by +0.7 Å³, ends 0.84 Å off the site, and has 4 Al at 2.77 to 3.02 Å, 2 Ni at 2.79 Å and 2 La at 3.30 Å.", "No site between the atoms was calculated. Each cell was relaxed again after the Sn had been pushed 0.3 Å off its place, so that no symmetry could hold it. That lowered the cell's energy by 0.23 eV for the lone Sn on La, and the results above are for that form. A lower form may still have been missed. Zero-point motion and the entropy of vibrations are left out.", "The remaining notes are on the crystal's structure and ground state.", "Learned potentials relaxed some other structures of this formula and put them higher, and DFT didn't calculate them, so one may still be lower."]}, "run_times": {"this_property": ["Choice of a supercell: 2 s on 16 vCPUs (Intel Xeon).", "r²SCAN single point (12 atoms, 768 k-points): 36 s on 4 vCPUs (Intel Xeon 6975P-C).", "r²SCAN single point, 12 runs: from 12 s (12 atoms, 768 k-points) to 3.2 min (48 atoms, 192 k-points) on 16 vCPUs (AMD EPYC), summing to 13 min.", "r²SCAN relaxation in a fixed cell, 13 runs (48 atoms, 3×3×3 k-mesh): from 17 s (4 steps) to 62 s (5 steps) on 16 vCPUs (AMD EPYC), summing to 7.9 min.", "Together these used 5.7 vCPU-hours.", "Its runs, timed or not, include those on the perfect crystal, but not any shared ones behind its elements' energies and its competing phases."]}}